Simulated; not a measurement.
{"material": "amorphous Sn₅₄Ga₂₁Al₁₃In₁₂ oxide", "family": "amorphous oxide semiconductors", "design": {"base": "Sn", "second": "In", "second_percent": 12, "third": "Ga", "third_percent": 21, "fourth": "Al", "fourth_percent": 13}, "nominal_atomic_percent": {"Al": 4.69, "Ga": 7.58, "In": 4.33, "O": 63.9, "Sn": 19.49}, "method": "One cell of this glass, which learned potentials quenched from the melt and DFT then relaxed. One cell's values scatter about the glass's. Springs kept the hot anions from pairing. So fast a quench leaves more disorder than a real glass has, and the composition may really crystallise or unmix. VASP then calculated the cells in r²SCAN+rVV10 at one k-point, without spin. A cell counts as relaxed if no force is over 0.15 eV/Å. A learned potential proposes how the ions follow a strain or a field, and directions in which it slides are pinned. That can leave one cell's modulus a fifth too high. The moduli are Voigt's averages, an upper bound. Neighbours are counted within 1.32 times the cation's usual distance to its three nearest anions, and their means are over the cations. The mean bond length averages each kind of bond's median. The formation energy is from the elements' crystals and molecules, whose runs had their own cutoff and k-meshes, with no correction. The electrons' responses are plain r²SCAN's. The spectrum is of independent electrons on a finer mesh, with the empty bands raised by HSE06's shift. Tauc's line is fitted where α is 30,000 to 200,000 per cm, and no gap is given where it ends well below the cells' lowest transitions. The index is at 633 nm, from ε∞ in a finite field, with that spectrum's dispersion.", "check_against_measurements": {"summary": "Against measurements on dense films and bulk glasses of oxides and oxynitrides, this method's mean error, and its root-mean-square error in a change, were: density 1% low and 5% (45 cases); Young's modulus 18% low and 21% (29 cases); index 1% high and 3% (34 cases); dielectric constant κ 3% low and 37% (76 cases); Tauc gap 13% low and 23% (31 cases, and 1 with no value). Over amorphous materials of all sorts, they were 1% high and 2% for 50 bond lengths, and 1% high and 13% for 53 coordination numbers. No formation energy or thermal conductivity was compared.", "properties": {"density": {"bar": "met", "least_change_taken_as_resolved": "12%"}, "Young's modulus": {"bar": "missed, with an error in a change of 21% (23% among films), against a bar of 11% and 64% for predicting no change", "least_change_taken_as_resolved": "26%"}, "refractive index": {"bar": "missed, with an error in a change of 4.1% among films, against a bar of 3.5% and 19% for predicting no change", "least_change_taken_as_resolved": "7%"}, "dielectric constant κ": {"bar": "missed, with an error in a change of 37% (45% among films), against a bar of 15% and 90% for predicting no change", "least_change_taken_as_resolved": "57%"}, "mean bond length": {"bar": "missed, with an error in a change of 2.7% among films, against a bar of 2% and 22% for predicting no change", "least_change_taken_as_resolved": "4%"}, "mean coordination number": {"bar": "missed, with an error in a change of 13% (15% among films), against a bar of 10% and 69% for predicting no change", "least_change_taken_as_resolved": "17%"}}}, "atoms_in_the_cell": {"Al": 5, "Ga": 7, "In": 4, "O": 62, "Sn": 19}, "density_g_per_cm3": 5.835, "youngs_modulus_gpa": 117.133, "mean_coordination": 5.343, "mean_bond_length_angstrom": 2.012, "formation_energy_ev_per_atom": -1.957, "bulk_modulus_gpa": 103.333, "shear_modulus_gpa": 44.671, "failures": [], "structure_from_the_learned_potential": {"cubic_cell_side_angstrom": 10.742, "positions_angstrom": {"Al": [[4.469, 6.861, 7.383], [8.756, 1.622, 8.923], [7.457, 10.704, 6.44], [4.844, 9.512, 7.261], [2.354, 3.516, 5.197]], "Ga": [[8.474, 8.135, 2.128], [4.388, 4.423, 9.074], [1.023, 5.983, 5.069], [5.718, 1.093, 9.207], [10.676, 6.0, 0.81], [2.795, 5.458, 2.394], [9.364, 9.242, 8.231]], "In": [[9.116, 1.345, 3.817], [0.892, 8.734, 2.635], [0.274, 1.074, 7.019], [1.053, 3.073, 1.982]], "O": [[10.549, 8.09, 7.341], [10.574, 10.705, 3.062], [5.505, 10.455, 2.401], [3.746, 1.374, 10.319], [4.783, 7.405, 0.278], [8.458, 8.188, 9.339], [8.537, 9.888, 1.53], [1.851, 2.365, 3.791], [3.409, 9.49, 0.363], [8.706, 1.211, 0.018], [4.4, 0.696, 5.101], [10.127, 7.498, 1.763], [9.423, 4.865, 0.111], [9.884, 2.597, 7.938], [7.941, 3.199, 9.604], [6.269, 10.093, 10.16], [9.952, 0.156, 8.7], [5.177, 6.346, 5.731], [1.073, 4.239, 6.351], [5.049, 7.984, 3.589], [6.579, 3.251, 4.85], [2.123, 9.014, 8.931], [1.039, 1.484, 0.545], [4.505, 0.288, 7.977], [9.794, 2.482, 2.069], [0.831, 5.182, 2.166], [8.166, 8.148, 3.941], [7.807, 4.449, 7.105], [10.005, 2.28, 5.379], [4.425, 2.295, 2.816], [2.759, 3.892, 1.204], [7.206, 4.497, 1.897], [4.601, 5.524, 2.548], [2.621, 9.854, 3.161], [10.135, 5.314, 8.083], [7.414, 1.686, 2.475], [3.663, 8.429, 6.564], [0.534, 7.817, 4.583], [2.651, 3.815, 8.696], [6.16, 1.879, 0.204], [8.933, 9.759, 6.422], [7.431, 0.704, 4.872], [6.169, 9.53, 6.14], [5.029, 4.346, 0.001], [1.317, 10.247, 5.861], [1.845, 6.599, 6.678], [3.293, 6.396, 8.771], [7.707, 7.159, 6.312], [7.34, 0.87, 8.01], [5.123, 2.747, 8.395], [2.353, 5.059, 4.222], [5.354, 5.356, 7.892], [6.895, 6.048, 9.93], [1.856, 0.999, 8.461], [5.38, 8.158, 8.302], [9.921, 5.683, 5.225], [2.538, 7.42, 1.784], [2.101, 1.896, 6.12], [0.729, 9.628, 0.524], [7.001, 7.606, 1.247], [1.139, 6.374, 10.13], [3.932, 3.555, 6.105]], "Sn": [[5.835, 4.414, 6.193], [2.789, 7.643, 10.355], [5.923, 5.801, 1.154], [2.149, 0.095, 10.216], [8.213, 3.172, 0.909], [1.711, 8.61, 6.961], [6.907, 0.221, 1.107], [4.347, 2.702, 0.936], [6.571, 8.079, 9.925], [6.364, 7.825, 4.989], [1.425, 5.364, 8.26], [5.833, 1.589, 3.97], [4.189, 8.932, 2.152], [2.519, 0.589, 4.511], [8.367, 5.076, 9.045], [3.387, 2.064, 7.647], [9.709, 4.002, 6.431], [10.208, 0.336, 1.077], [9.43, 7.748, 5.572]]}}, "structure_relaxed_by_dft": {"cubic_cell_side_angstrom": 10.721, "positions_angstrom": {"Al": [[4.465, 6.846, 7.369], [8.741, 1.628, 8.912], [7.451, 10.687, 6.429], [4.832, 9.498, 7.24], [2.346, 3.516, 5.183]], "Ga": [[8.454, 8.126, 2.129], [4.376, 4.43, 9.064], [1.014, 5.964, 5.043], [5.708, 1.098, 9.195], [10.65, 5.984, 0.813], [2.787, 5.454, 2.39], [9.351, 9.227, 8.225]], "In": [[9.097, 1.344, 3.801], [0.896, 8.715, 2.629], [0.27, 1.065, 7.002], [1.034, 3.086, 1.965]], "O": [[10.53, 8.062, 7.336], [10.578, 10.693, 3.055], [5.521, 10.419, 2.421], [3.741, 1.372, 10.308], [4.762, 7.375, 0.276], [8.437, 8.163, 9.324], [8.525, 9.889, 1.549], [1.836, 2.381, 3.771], [3.406, 9.474, 0.368], [8.689, 1.22, 0.017], [4.383, 0.679, 5.103], [10.108, 7.497, 1.746], [9.42, 4.834, 0.091], [9.875, 2.598, 7.929], [7.906, 3.196, 9.578], [6.257, 10.076, 10.149], [9.939, 0.163, 8.711], [5.167, 6.334, 5.716], [1.063, 4.234, 6.329], [5.094, 7.904, 3.528], [6.532, 3.26, 4.798], [2.127, 8.985, 8.908], [1.039, 1.491, 0.534], [4.485, 0.288, 7.961], [9.763, 2.494, 2.071], [0.802, 5.182, 2.201], [8.157, 8.126, 3.947], [7.784, 4.418, 7.074], [9.972, 2.273, 5.368], [4.366, 2.215, 2.801], [2.73, 3.91, 1.16], [7.259, 4.55, 1.912], [4.604, 5.413, 2.552], [2.63, 9.83, 3.156], [10.108, 5.31, 8.061], [7.383, 1.707, 2.476], [3.662, 8.404, 6.539], [0.535, 7.802, 4.572], [2.633, 3.793, 8.684], [6.145, 1.893, 0.22], [8.941, 9.761, 6.405], [7.415, 0.715, 4.869], [6.164, 9.512, 6.125], [5.047, 4.34, 0.008], [1.322, 10.223, 5.843], [1.84, 6.581, 6.669], [3.296, 6.367, 8.755], [7.693, 7.152, 6.339], [7.333, 0.86, 8.0], [5.118, 2.751, 8.37], [2.371, 5.056, 4.219], [5.364, 5.351, 7.876], [6.883, 6.035, 9.919], [1.85, 0.987, 8.44], [5.362, 8.149, 8.29], [9.878, 5.665, 5.197], [2.536, 7.388, 1.79], [2.09, 1.899, 6.1], [0.732, 9.607, 0.516], [6.976, 7.611, 1.243], [1.144, 6.355, 10.116], [3.92, 3.552, 6.093]], "Sn": [[5.817, 4.399, 6.179], [2.789, 7.623, 10.334], [5.916, 5.797, 1.174], [2.147, 0.097, 10.193], [8.188, 3.177, 0.908], [1.71, 8.59, 6.94], [6.895, 0.235, 1.11], [4.322, 2.718, 0.94], [6.553, 8.061, 9.908], [6.36, 7.805, 4.987], [1.416, 5.345, 8.243], [5.807, 1.573, 3.962], [4.19, 8.913, 2.155], [2.504, 0.603, 4.487], [8.339, 5.066, 9.014], [3.377, 2.06, 7.631], [9.685, 3.991, 6.411], [10.193, 0.341, 1.067], [9.412, 7.719, 5.571]]}}, "run_times": ["melt and quench on the learned potential PET-MAD-S 1.6 (with VASP's single points, to correct its pressure), 6 runs (97 atoms): 1,558 to 6,264 s each on 16 vCPUs (AMD EPYC, Intel Xeon).", "r²SCAN+rVV10 relaxation in VASP, 6 runs (97 atoms): 568 to 1,551 s each on 16 vCPUs (AMD EPYC, Intel Xeon).", "r²SCAN response to a field in VASP, 4 runs (97 atoms): 2,055 to 3,136 s each on 16 vCPUs (AMD EPYC).", "r²SCAN+rVV10 force constants in VASP, 4 runs (97 atoms): 1,318 to 1,959 s each on 16 vCPUs (AMD EPYC).", "r²SCAN+rVV10 elastic constants in VASP, 6 runs (97 atoms): 1,961 to 3,417 s each on 16 vCPUs (AMD EPYC, Intel Xeon).", "HSE06 levels in VASP, 4 runs (97 atoms): 310 to 544 s each on 16 vCPUs (AMD EPYC).", "r²SCAN optical spectrum in VASP, 4 runs (97 atoms): 1,338 to 2,249 s each on 16 vCPUs (AMD EPYC)."]}